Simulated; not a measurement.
{"formula": "Ti3Ni3Pt2", "space_group": "Pmmm", "property": "Bader charges", "method": {"name": "r²SCAN, with Bader's analysis of the density", "program": "our DFT code", "known_error": "In our tests on over 100 crystals, our DFT code's and VASP's mean charges of an element differed by 0.01 e in the median, and by about 0.3 e at most, in perchlorates, where our DFT code's match a calculation with all the electrons."}, "notes": ["Sites are numbered by element in the order of the structure's list, and are given only where an element's atoms differ by 0.05 e or more.", "A Bader charge is not an oxidation state: in a salt it's usually smaller, and in an alloy it also counts how the atoms share the space.", "Our own script averages the atoms' charges, and gives any maximum of the density on a bond between two like atoms of a non-metal or metalloid to those atoms.", "Electrons between the atoms, as in an electride, count as an atom's unless the density has a maximum there.", "The values leave out spin–orbit coupling.", "The remaining notes are on the crystal's structure and ground state.", "r²SCAN can give a metal moments that are too large, or that the real one lacks, and can choose the wrong order."], "caution": "The crystal's structure or ground state is in some doubt; see the notes after the results.", "values": {"mean_charges_e": {"Ti": 1.39, "Ni": -0.39, "Pt": -1.5}, "charges_of_unlike_sites_e": {"Ti1": 1.3, "Ti2": 1.44, "Ni1": -0.25, "Ni2": -0.69, "Ni3": -0.25}, "mean_basin_volumes_Å3": {"Ti": 9.6, "Ni": 12.9, "Pt": 20.4}}, "structure": {"cell": {"a": 3.73, "b": 3.781, "c": 7.681}, "sites": [["Ti", "1a", 0, 0, 0], ["Ti", "2r", 0, 0.5, 0.2671], ["Ni", "1c", 0, 0, 0.5], ["Ni", "1f", 0.5, 0.5, 0], ["Ni", "1h", 0.5, 0.5, 0.5], ["Pt", "2s", 0.5, 0, 0.2583]], "relaxed_in": "r²SCAN", "starting_structure": "a calculated one from the Alexandria database"}, "ground_state": {"method": "r²SCAN", "program": "our DFT code", "energy_above_hull_meV_per_atom": 83, "magnetic_order": "ferromagnetic", "kind_of_order_is_decided_in_this_method": false}, "notes_on_the_results": {"notes": ["The remaining notes are on the crystal's structure and ground state.", "The magnetic order is undecided, since the lowest states are too close to rank with confidence."]}, "run_times": {"this_property": ["Our DFT code, r²SCAN single point with Bader charges (8 atoms, 800 k-points, spin-polarised): 53 s on 16 vCPUs (Intel Xeon)."]}}